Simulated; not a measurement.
{"formula": "K7SrBi2B15O30", "space_group": "R32", "property": "Bader charges", "method": {"name": "r²SCAN, with Bader's analysis of the density", "program": "our DFT code", "known_error": "In our tests on over 100 crystals, our DFT code's and VASP's mean charges of an element differed by 0.01 e in the median, and by about 0.3 e at most, in perchlorates, where our DFT code's match a calculation with all the electrons."}, "notes": ["Sites are numbered by element in the order of the structure's list, and are given only where an element's atoms differ by 0.05 e or more.", "A Bader charge is not an oxidation state: in a salt it's usually smaller, and in an alloy it also counts how the atoms share the space.", "Our own script averages the atoms' charges, and gives any maximum of the density on a bond between two like atoms of a non-metal or metalloid to those atoms.", "The values leave out spin–orbit coupling.", "The remaining notes are on the crystal's structure and ground state.", "With spin–orbit coupling a gap in r²SCAN is usually too narrow, so it needn't be nearer the real one than the gap without."], "caution": "The crystal's structure or ground state is in some doubt; see the notes after the results.", "structure": {"cell": {"a": 13.381, "c": 15.277}, "sites": [["K", "3a", 0, 0, 0], ["K", "9d", 0.5103, 0, 0], ["K", "9e", 0.5272, 0, 0.5], ["Sr", "3b", 0, 0, 0.5], ["Bi", "6c", 0, 0, 0.2659], ["B", "9d", 0.2496, 0, 0], ["B", "18f", 0.0831, 0.5229, 0.2828], ["B", "18f", 0.0966, 0.5332, 0.8008], ["O", "18f", 0.0104, 0.1897, 0.0776], ["O", "18f", 0.0199, 0.5202, 0.2092], ["O", "18f", 0.0316, 0.4359, 0.344], ["O", "18f", 0.0553, 0.9129, 0.6243], ["O", "18f", 0.0575, 0.8797, 0.1973]], "relaxed_in": "r²SCAN", "starting_structure": "a measured one from the Crystallography Open Database"}, "values": {"mean_charges_e": {"K": 0.89, "Sr": 1.69, "Bi": 2.08, "B": 2.41, "O": -1.61}, "charges_of_unlike_sites_e": {"O1": -1.64, "O2": -1.65, "O3": -1.64, "O4": -1.55, "O5": -1.55}, "mean_basin_volumes_Å3": {"K": 21.0, "Sr": 18.6, "Bi": 18.7, "B": 1.6, "O": 17.6}}, "ground_state": {"method": "r²SCAN", "program": "our DFT code", "energy_above_hull_meV_per_atom": 11, "magnetic_order": "none"}, "notes_on_the_results": {"notes": ["The basins leave out 4% of the cell, where the density is under 0.001 electrons per bohr³.", "The remaining notes are on the crystal's structure and ground state.", "The ground state's band edges weren't searched for again with spin–orbit coupling, so its gap with that may be too wide.", "Without spin–orbit coupling, a wide gap in r²SCAN of an oxide of Bi is typically within about 10% of the measured edge of absorption."]}, "run_times": {"this_property": ["Our DFT code, r²SCAN single point with Bader charges (55 atoms, 54 k-points): 51 s on 16 vCPUs (AMD EPYC)."]}}